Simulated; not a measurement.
{"formula": "Yb4Mg3H14", "space_group": "P-62m", "property": "Seebeck coefficient against doping and temperature", "of": {"carriers": "holes"}, "method": {"name": "Boltzmann equation at a constant relaxation time, on HSE06's bands with spin–orbit coupling, as our own script fitted them to its levels and r²SCAN's", "program": "The DFT code and BoltzTraP2 26.3.1", "known_error": "In our tests on 16 doped crystals with gaps under 1 eV in r²SCAN, it missed 66 measured coefficients by 20 μV/K in the median, and nine in ten by under 70."}, "notes": ["BoltzTraP2 interpolated the bands from 76 k-points that symmetry leaves distinct, and misses further points near the edges by about 1 meV.", "Each mass is that of one parabolic band with as many holes and the same conductivity or Seebeck coefficient.", "The values without an axis are for grains of all orientations side by side.", "While one sign of carrier conducts, the coefficient depends on how the relaxation time changes with energy, and not on its length. The second set of values has scattering in proportion to the density of states, which in doped crystals missed measurements by more, nearly always falling short, and sometimes had the wrong sign.", "Doping only moves the Fermi level in the static crystal's bands, which is crude at 10²¹ per cm³. Phonon drag and polarons are left out, and whether the crystal can be so doped or so heated isn't calculated.", "The remaining notes are on the crystal's structure and ground state.", "r²SCAN binds trivalent Yb too weakly, by about 0.6 eV for each Yb atom beyond its usual error, and divalent YbCl₂ by 0.4, in our tests against measurement.", "r²SCAN puts ytterbium's filled 4f states too high, so the real gap may be much wider than r²SCAN's.", "With spin–orbit coupling a gap in r²SCAN is usually too narrow, so it needn't be nearer the real one than the gap without."], "caution": "Some of these results are doubtful; see the notes after them.", "structure": {"cell": {"a": 6.115, "c": 6.712}, "sites": [["Yb", "2c", "1/3", "2/3", 0], ["Yb", "2e", 0, 0, 0.2339], ["Mg", "3g", 0.4383, 0, 0.5], ["H", "2d", "1/3", "2/3", 0.5], ["H", "3f", 0.7367, 0, 0], ["H", "3g", 0.7739, 0, 0.5], ["H", "6i", 0.382, 0, 0.2163]], "relaxed_in": "r²SCAN", "starting_structure": "a calculated one from the Materials Project"}, "values": {"net_doping_per_cm3": [1e+18, 1e+19, 1e+20, 1e+21], "seebeck_coefficient_microvolt_per_K": {"300 K": [865, 667, 468, 270], "600 K": [930, 731, 533, 334], "900 K": [513, 764, 570, 371]}, "seebeck_coefficient_with_scattering_by_density_of_states_microvolt_per_K": {"300 K": [841, 643, 444, 246], "600 K": [914, 716, 517, 318], "900 K": [-1035, 602, 563, 365]}, "seebeck_coefficient_by_axis_microvolt_per_K": {"a": {"300 K": [868, 670, 472, 272], "600 K": [928, 729, 531, 332], "900 K": [626, 760, 565, 366]}, "c": {"300 K": [855, 656, 458, 260], "600 K": [938, 740, 541, 343], "900 K": [221, 774, 585, 387]}}, "conductivity_over_relaxation_time_1e18_per_ohm_m_s": {"300 K": [0.0005, 0.005, 0.049, 0.47], "600 K": [0.00018, 0.0018, 0.018, 0.18], "900 K": [0.00013, 0.001, 0.01, 0.099]}, "conductivity_over_relaxation_time_by_axis_1e18_per_ohm_m_s": {"a": {"300 K": [0.00058, 0.0058, 0.058, 0.55], "600 K": [0.00021, 0.0021, 0.021, 0.21], "900 K": [0.00014, 0.0012, 0.012, 0.11]}, "c": {"300 K": [0.00033, 0.0033, 0.033, 0.31], "600 K": [0.00012, 0.0012, 0.012, 0.12], "900 K": [0.00011, 0.00071, 0.0071, 0.069]}}, "fermi_level_below_the_valence_band_top_eV": {"300 K": [-0.23, -0.17, -0.11, -0.05], "600 K": [-0.51, -0.39, -0.27, -0.15], "900 K": [-0.8, -0.63, -0.45, -0.27]}, "conductivity_mass_in_electron_masses": {"300 K": [57, 57, 57, 60], "600 K": [150, 150, 150, 160], "900 K": [280, 280, 280, 280]}, "seebeck_mass_in_electron_masses": {"300 K": [18, 18, 18, 17], "600 K": [15, 15, 15, 14], "900 K": [13, 13, 13, 13]}, "highest_power_factor_over_relaxation_time_1e10_W_per_m_K2_s": {"300 K": 3.4, "600 K": 2.0, "900 K": 1.4}, "doping_at_that_power_factor_per_cm3": {"300 K": 1e+21, "600 K": 1e+21, "900 K": 1e+21}, "seebeck_coefficient_at_that_power_factor_microvolt_per_K": {"300 K": 270, "600 K": 334, "900 K": 371}, "gap_of_these_bands_eV": 1.83}, "ground_state": {"method": "r²SCAN", "program": "dft", "energy_above_hull_meV_per_atom": 14, "magnetic_order": "none"}, "notes_on_the_results": {"notes": ["The holes are so heavy that they may hop rather than move in bands, which the calculation assumes.", "The bands are r²SCAN's, corrected by a fit to HSE06's own levels at 48 k-points. Near the edges the fit misses a point that is left out of it by about 8 meV, on average.", "The bands have a gap of 1.83 eV, against a gap of 0.41 eV in r²SCAN with spin–orbit coupling. HSE06 places f bands only roughly, so these results would be unreliable if the narrow f bands of Yb lay near a band edge, which this calculation doesn't tell.", "Within 0.3 eV of their top, the valence bands have maxima at H (one valley), at L (one valley, 0.02 eV lower), at H (2 valleys, 0.04 eV lower), at K (one valley, in one spin–orbit branch, 0.08 eV lower) and further off at other points. Near the valence band's top the fit misses one of HSE06's own levels by 84 meV, so a valley there may be only the fit's, and the holes' masses and coefficients may be well off. Valleys with a barrier of under 15 meV between them count as one. Where the coupling parts the spins, a valley that is named for a point may lie beside it.", "The holes are so heavy that their band is probably the f band of Yb, so these values are unreliable.", "The undoped crystal's own electrons and holes change the coefficient by 10 μV/K or more up to 10¹⁸ per cm³ at 900 K, and the second set's often at heavier doping and lower temperature too. Those values hang on the gap, and on giving electrons and holes the same relaxation time.", "The highest power factor is sought among the dopings of 10¹⁷ to 10²¹ per cm³ that give the coefficient the carriers' own sign, and leave the Fermi level within 0.5 eV of the gap. At 300, 600 and 900 K it is still rising at one of those limits."]}, "run_times": {"this_property": ["r²SCAN+SOC single point with band energies, 6 runs (21 atoms, 5×5×5 k-mesh): from 14 s (bands at 3 k-points) to 31 s (bands at 64 k-points) on 16 vCPUs (AMD EPYC), summing to 1.9 min.", "Gaussian-process model of a hybrid's correction to the bands, 4 runs: 1 to 2 s each on 4 vCPUs (Intel Xeon), summing to 6 s.", "HSE06+SOC single point with band energies, 4 runs (21 atoms, 3×3×3 k-mesh, light settings): from 8.5 min (bands at 9 k-points) to 11 min (bands at 12 k-points) on 16 vCPUs (AMD EPYC), summing to 37 min.", "BoltzTraP2, band interpolation and Boltzmann transport (21 atoms, 42 bands, 76 irreducible k-points): 14 s on 4 vCPUs (Intel Xeon).", "BoltzTraP2, band interpolation and search for valleys (21 atoms, 42 bands, 76 irreducible k-points): 5 s on 4 vCPUs (Intel Xeon).", "Together these used 10 vCPU-hours."]}}